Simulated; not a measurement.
{"formula": "Cu2ZrTe3", "space_group": "C2/m", "property": "surface energy and work function", "of": {"face": "(2 0 -1)", "termination": "Te, with Te at 0.39 Å and Zr at 0.63 Å beneath it as cut"}, "method": {"name": "r²SCAN+rVV10 on a slab", "program": "dft", "known_error": "In our r²SCAN tests, work functions were 0.2 eV too low on average and up to 0.7 (37 faces of 16 crystals), and five elements' mean surface energies within 21% of measurement; compounds' are untested."}, "notes": ["The surface stress is rough: in our test on one face of a metal, it went from 0.8 to 1.9 N/m with the mesh and the thickness.", "The cut breaks 4.3 Zr–Te (3.11 Å) bonds per nm², for the two new faces together.", "The slab is bare and stoichiometric. A learned potential (PET-OMat) chose its cut and starting positions, from which r²SCAN+rVV10 relaxed it. A reconstruction may have been missed, and no other thickness was tried.", "The values leave out spin–orbit coupling.", "The remaining notes are on the crystal's structure and ground state.", "r²SCAN+rVV10 puts Cu's and Ag's filled d levels too high, so such a compound's gap is typically 0.6 to 1.1 eV too narrow, and can close."], "caution": "Some of these results are doubtful; see the notes after them.", "values": {"surface_energy_J_per_m2": 0.33, "work_function_eV": null, "tensile_surface_stress_averaged_over_directions_N_per_m": 0.4, "outer_atoms_move_out_from_slab_middle_A": {"Te": 0.01}}, "structure": {"cell": {"a": 20.375, "b": 4.062, "c": 7.289, "beta": 98.83}, "sites": [["Cu", "4i", 0.0487, 0, 0.1482], ["Cu", "4i", 0.2857, 0, 0.576], ["Zr", "4i", 0.3539, 0, 0.9493], ["Te", "4i", 0.079, 0, 0.8171], ["Te", "4i", 0.2499, 0, 0.2204], ["Te", "4i", 0.4154, 0, 0.6372]], "relaxed_in": "r²SCAN+rVV10", "starting_structure": "a calculated one from the Materials Project", "slab": {"atoms": 24, "thickness_A": 12.7, "surface_cell": {"a": 4.06, "b": 11.76, "gamma": 80.1}}}, "ground_state": {"method": "r²SCAN+rVV10", "program": "dft", "energy_above_hull_meV_per_atom": 0, "magnetic_order": "none"}, "notes_on_the_results": {"notes": ["The crystal has next to no gap, but the slab has one of 0.31 eV, and its Fermi level is taken at the middle of that. So its levels are unreliable, and aren't given as values.", "The atoms of so soft a crystal can stay where the learned potential left them, with forces under the limit, so the outer atoms' moves are unsure."]}, "run_times": {"this_property": ["The learned potential PET-OMat, first guess at the structure, which DFT may not use (12 atoms): 10 s on 4 vCPUs (Intel Xeon).", "The learned potential PET-OMat, screening and relaxations of candidate slabs, 3 runs (at most 112 atoms): from 44 s (1 face) to 5.2 min (15 faces) on 16 vCPUs, summing to 6.7 min.", "r²SCAN+rVV10 relaxation in a fixed cell, 3 runs (cell with vacuum): from 35 s (24 atoms, 45 k-points, 5 steps) to 2.0 min (72 atoms, 10 k-points, 6 steps) on 16 vCPUs (AMD EPYC), summing to 3.6 min.", "r²SCAN+rVV10 single point, 6 runs: from 56 s (12 atoms, 784 k-points) to 2.4 min (72 atoms, 24 k-points, cell with vacuum) on 16 vCPUs (AMD EPYC), summing to 8.0 min.", "r²SCAN+rVV10 single point with band energies, 2 runs (cell with vacuum): 75 s (24 atoms, 70 k-points, bands at 24 k-points) and 3.3 min (72 atoms, 24 k-points, bands at 11 k-points) on 16 vCPUs (AMD EPYC).", "Together these used 6.1 vCPU-hours.", "These runs were for 3 cuts of its faces together."]}}